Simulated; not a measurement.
{"title": "The residual resistivity of amorphous Co35Ti65", "composition, at.%": {"Co": 35.0, "Ti": 65.0}, "series": ["The residual resistivity of amorphous Co–Ti"], "method": "The Kubo–Greenwood formula, summed by our own script on the levels and velocities of plane-wave PAW DFT in VASP 6.6.1, in PBEsol, r²SCAN and LDA, all on structures that PBEsol relaxed at 400 eV on 2×2×2 k-points. Each method has one self-consistent run on each cell, on 8 other inequivalent k-points, at 400 eV, with a Gaussian smearing of 0.1 eV and the PBE PAW datasets Ti_pv and Co. The moments are collinear and began parallel, but were free to turn over, and no other magnetic order was tried. Each spin's resistivity is fitted alone, and the two are combined in parallel, as if no spin flipped. PBEsol comes first, since r²SCAN tends to overestimate metals' moments. Since weak moments are easily lost, each run's charge first settled without spin, and moments of 0.8 μB on each Co then had 20 steps of plain mixing, before Pulay's. The atoms' relaxation lacked that care, and may have had smaller moments or none. A periodic cell conducts perfectly by itself, so each one's conductivity, as a mean over directions, was summed with an added scattering rate η of 0.1 to 0.5 eV (a Lorentzian's half width), and fitted to 1/(ρ + aη) + cη. The result is the cells' mean ρ, and the extrapolation is our own. The atoms are at rest, so it leaves out phonons, as well as grain boundaries, surfaces, spin–orbit coupling and localisation beyond the cell.", "structures found by": "Three glasses of 140 atoms in a cube were quenched on the learned potential PET-MAD-XS, which has no spin, with every mass set to 40 u. Each random packing was held at 3200 K for 4 ps, cooled to 960 K at a fixed volume, in 20 ps, and then further at zero pressure. The learned potential PET-MAD relaxed its atoms, and PBEsol then relaxed those and its volume. That is a far faster quench than any real one, and a deposited film may be less dense, differently ordered, partly crystalline or of several phases.", "our tests": "We haven't tested the size of the glass's cell, or the speed of its quench.", "lab check": "This method missed its lab check on glasses. r²SCAN (or PBEsol, for one with moments) was off by a factor of 1.5 on average, where our limit for passing is 1.35, against the measured resistivities of 14 amorphous alloys of transition metals with Si, Al or N. It was too low for 12 of them, and sevenfold too low for the richest in Si. It also put two of Ti with Si in the wrong order, among three pairs that differ only in composition. All were of two elements, only one had N, and none had Cu, Ru, Rh, Ir, B, C, O or two transition metals.", "doubts": ["Its moments began parallel, and its electrons' spins never flip. Unaligned moments or spin–orbit coupling could raise the value. r²SCAN tends to overestimate metals' moments."], "results": {"PBEsol": {"the residual resistivity, in µΩ·cm": 160, "the same from each cell alone, µΩ·cm": [162, 157, 161], "the same from η of 0.2 to 0.6 eV, µΩ·cm": 159, "the same for each spin alone, along the starting moments and against them, as a mean over the cells with spin, µΩ·cm": [320, 320], "states at the Fermi level, per eV and atom": 1.1, "mean and largest size of an atom's moment, μB": [0.0, 0.01], "each cell's net moment and the sum of its atoms' moments' sizes, μB": [[0.0, 0.0], [0.0, 0.0], [0.0, 0.0]]}, "r²SCAN": {"the residual resistivity, in µΩ·cm": 185, "the same from each cell alone, µΩ·cm": [185, 181, 187], "the same from η of 0.2 to 0.6 eV, µΩ·cm": 182, "the same for each spin alone, along the starting moments and against them, as a mean over the cells with spin, µΩ·cm": [370, 370], "states at the Fermi level, per eV and atom": 0.98, "mean and largest size of an atom's moment, μB": [0.1, 1.06], "each cell's net moment and the sum of its atoms' moments' sizes, μB": [[0.5, 10.5], [2.4, 14.9], [0.3, 15.9]]}, "LDA": {"the residual resistivity, in µΩ·cm": 155, "the same from each cell alone, µΩ·cm": [157, 153, 156], "the same from η of 0.2 to 0.6 eV, µΩ·cm": 155, "the same for each spin alone, along the starting moments and against them, as a mean over the cells with spin, µΩ·cm": [310, 310], "states at the Fermi level, per eV and atom": 1.2, "mean and largest size of an atom's moment, μB": [0.0, 0.0], "each cell's net moment and the sum of its atoms' moments' sizes, μB": [[0.0, 0.0], [0.0, 0.0], [0.0, 0.0]]}}, "the methods' range, as % of their mean": 18, "each element's rough share of the states at the Fermi level within the atoms' spheres, in PBEsol, %": {"Co": 32, "Ti": 68}, "the relaxed cells, in PBEsol": {"density, g/cm³": 6.09, "shortest and typical distance from an atom of the first element to the nearest of the second, Å": {"Co–Co": [2.27, 2.52], "Co–Ti": [2.19, 2.33], "Ti–Ti": [2.49, 2.71]}}, "the first cell": {"vectors, Å": [[12.556, 0.0, 0.0], [0.0, 12.556, 0.0], [0.0, 0.0, 12.556]], "atoms, Å": [["Ti", 7.53, 4.76, 6.4], ["Ti", 7.99, 9.29, 1.2], ["Ti", 11.78, 9.78, 9.76], ["Ti", 2.66, 8.96, 6.09], ["Ti", 9.92, 9.01, 6.42], ["Ti", 3.07, 4.02, 9.7], ["Ti", 1.77, 8.71, 9.69], ["Ti", 1.36, 2.08, 9.09], ["Ti", 10.45, 7.51, 10.85], ["Ti", 4.32, 8.5, 8.45], ["Ti", 2.14, 6.52, 7.63], ["Ti", 11.51, 11.16, 12.07], ["Ti", 10.96, 4.88, 10.78], ["Ti", 9.24, 0.56, 11.81], ["Ti", 0.64, 4.72, 5.64], ["Ti", 10.37, 7.59, 4.18], ["Ti", 0.35, 8.11, 12.24], ["Ti", 7.06, 11.59, 0.12], ["Ti", 1.79, 11.5, 5.87], ["Ti", 4.39, 10.78, 6.78], ["Ti", 7.0, 1.53, 0.93], ["Ti", 11.7, 1.34, 10.45], ["Ti", 2.51, 0.64, 3.58], ["Ti", 1.91, 3.65, 12.53], ["Ti", 0.21, 9.32, 7.27], ["Ti", 12.08, 9.94, 4.53], ["Ti", 6.99, 1.69, 10.49], ["Ti", 9.47, 11.51, 5.15], ["Ti", 12.17, 9.78, 1.76], ["Ti", 5.92, 4.18, 10.07], ["Ti", 6.07, 7.17, 0.31], ["Ti", 7.29, 4.08, 1.94], ["Ti", 3.07, 0.16, 8.38], ["Ti", 3.1, 1.17, 11.2], ["Ti", 3.6, 8.15, 11.61], ["Ti", 8.6, 3.36, 11.96], ["Ti", 7.71, 6.1, 4.22], ["Ti", 6.57, 10.44, 8.48], ["Ti", 4.87, 5.45, 7.69], ["Ti", 4.83, 2.97, 0.07], ["Ti", 10.94, 7.2, 1.39], ["Ti", 9.6, 2.1, 1.87], ["Ti", 12.36, 12.47, 7.98], ["Ti", 8.21, 5.75, 10.65], ["Ti", 4.06, 5.49, 11.96], ["Ti", 6.99, 2.82, 7.91], ["Ti", 2.15, 6.22, 1.12], ["Ti", 9.0, 10.19, 10.92], ["Ti", 5.31, 0.63, 3.62], ["Ti", 0.6, 7.5, 2.94], ["Ti", 3.35, 7.47, 3.78], ["Ti", 7.95, 9.32, 4.23], ["Ti", 6.58, 11.61, 5.34], ["Ti", 5.39, 12.2, 10.69], ["Ti", 5.84, 6.96, 10.06], ["Ti", 0.31, 1.73, 2.25], ["Ti", 6.53, 7.6, 6.59], ["Ti", 1.36, 12.1, 0.89], ["Ti", 11.02, 12.05, 2.57], ["Ti", 2.41, 9.42, 1.56], ["Ti", 8.3, 1.72, 5.63], ["Ti", 9.9, 5.63, 8.4], ["Ti", 11.2, 2.92, 4.35], ["Ti", 3.38, 10.8, 11.68], ["Ti", 0.05, 4.55, 2.23], ["Ti", 6.1, 9.48, 10.98], ["Ti", 1.19, 11.85, 10.24], ["Ti", 9.88, 4.98, 2.8], ["Ti", 4.78, 5.36, 2.35], ["Ti", 5.89, 3.58, 4.46], ["Ti", 4.45, 12.55, 1.07], ["Ti", 2.89, 3.42, 2.64], ["Ti", 8.56, 6.39, 0.63], ["Ti", 11.62, 3.02, 0.13], ["Ti", 1.39, 6.03, 10.77], ["Ti", 1.86, 1.8, 6.18], ["Ti", 9.35, 1.31, 8.68], ["Ti", 4.25, 2.69, 7.27], ["Ti", 0.19, 4.78, 8.54], ["Ti", 8.01, 12.01, 2.74], ["Ti", 3.4, 4.88, 5.27], ["Ti", 3.88, 10.59, 3.88], ["Ti", 9.59, 10.98, 8.12], ["Ti", 11.88, 6.96, 6.73], ["Ti", 5.94, 8.04, 3.04], ["Ti", 10.23, 5.02, 5.72], ["Ti", 8.16, 8.17, 8.88], ["Ti", 11.82, 2.59, 7.05], ["Ti", 12.27, 0.4, 4.93], ["Ti", 5.14, 9.83, 1.0], ["Ti", 5.8, 0.41, 7.97], ["Co", 9.44, 11.34, 0.8], ["Co", 1.99, 10.5, 8.15], ["Co", 7.94, 12.42, 7.2], ["Co", 4.16, 10.73, 9.37], ["Co", 10.17, 4.82, 0.49], ["Co", 2.85, 1.59, 1.14], ["Co", 10.96, 3.18, 9.16], ["Co", 12.41, 7.12, 9.19], ["Co", 1.1, 2.87, 4.19], ["Co", 6.12, 10.61, 3.01], ["Co", 10.4, 8.26, 8.53], ["Co", 3.65, 6.35, 9.66], ["Co", 12.53, 5.6, 0.05], ["Co", 4.67, 2.1, 9.58], ["Co", 10.58, 11.96, 9.95], ["Co", 8.5, 7.47, 2.63], ["Co", 7.68, 9.85, 6.54], ["Co", 5.97, 1.63, 5.84], ["Co", 0.94, 1.47, 12.03], ["Co", 11.81, 5.85, 4.07], ["Co", 1.23, 10.08, 11.88], ["Co", 6.47, 4.77, 12.34], ["Co", 4.06, 7.18, 6.27], ["Co", 8.08, 8.08, 11.49], ["Co", 9.98, 9.67, 2.87], ["Co", 8.57, 3.63, 9.52], ["Co", 5.48, 6.06, 4.7], ["Co", 7.42, 1.76, 3.32], ["Co", 3.94, 0.29, 5.88], ["Co", 5.15, 2.52, 2.32], ["Co", 0.51, 3.67, 10.68], ["Co", 11.45, 11.11, 6.37], ["Co", 1.84, 5.47, 3.52], ["Co", 10.29, 9.07, 0.13], ["Co", 8.68, 3.66, 4.21], ["Co", 9.51, 3.24, 7.14], ["Co", 8.93, 6.9, 6.5], ["Co", 1.29, 7.17, 5.34], ["Co", 9.86, 1.0, 3.96], ["Co", 7.84, 12.05, 9.83], ["Co", 11.34, 0.72, 0.5], ["Co", 7.32, 5.8, 8.42], ["Co", 0.99, 11.51, 3.21], ["Co", 5.36, 9.18, 5.16], ["Co", 1.72, 9.37, 3.86], ["Co", 2.14, 3.9, 7.39], ["Co", 10.39, 0.82, 6.54], ["Co", 3.79, 2.48, 4.75], ["Co", 4.06, 7.57, 1.46]]}, "run_times": ["melting and quenching, on the learned potential PET-MAD-XS, 3 runs (140 atoms): 939 to 1,761 s each on 4 vCPUs (AMD EPYC, Intel Xeon).", "relaxations with the learned potential PET-MAD, and not DFT, 3 runs (140 atoms): 32 to 80 s each on 4 vCPUs (AMD EPYC, Intel Xeon).", "PBEsol test for moments, in VASP, 3 runs (140 atoms): 1,351 to 5,799 s each on 32 vCPUs (AMD EPYC, Intel Xeon).", "PBEsol relaxation, in VASP, 6 runs (140 atoms): 464 to 4,814 s each on 32 vCPUs (AMD EPYC, Intel Xeon).", "r²SCAN single point with optical matrix elements, in VASP, 3 runs (140 atoms): 9,101 to 18,431 s each on 32 vCPUs (AMD EPYC, Intel Xeon).", "PBEsol single point with optical matrix elements, in VASP, 3 runs (140 atoms): 3,349 to 6,589 s each on 32 vCPUs (AMD EPYC).", "LDA single point with optical matrix elements, in VASP, 3 runs (140 atoms): 2,833 to 5,633 s each on 32 vCPUs (AMD EPYC)."]}